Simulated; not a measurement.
{"reaction": "Zn(NHtBu)2 → Zn(NH2)(NHtBu) + Me2C=CH2", "what": "Loss of an alkene from NHtBu in bis(tert-butylamido)zinc, in the gas", "ligands": {"NHtBu": "tert-butylamido", "NH2": "amido"}, "about": "Each species is calculated as one uncharged molecule in vacuum, in its lowest form found, whatever its form in a real solid, liquid or vapour. Molecules are chosen to fill series, and some have never been made.", "series": ["Loss of an alkene from NHtBu in M(NHtBu)2, in the gas", "Loss of an alkene from X in ZnX2, in the gas", "Loss of an alkene from NHtBu in Zn(NHtBu)Z, in the gas"], "method": {"program": "The DFT code, in Gaussian basis sets, with all electrons and scalar relativity (X2C).", "structures": "Shapes, conformers and spins were searched with the learned potential OrbMol-v2. The lowest few of each spin were then relaxed in PBE0-D3(BJ), which also gave the harmonic vibrations. That used x2c-TZVPPall on C and H, and the energies' basis on other atoms.", "energies": "Single points on those structures, each with a search for lower electronic states, in x2c-TZVPPall (quadruple zeta from K on) with added diffuse functions, and with no counterpoise correction. Open shells are unrestricted, and so is a singlet where that lowers it. Each species has the spin that is lowest in ωB97M-V, which is the main method. ωB97M(2) is a double hybrid.", "CCSD(T)": "On restricted Hartree–Fock orbitals, in x2c-TZVPPall, plus MP2's change on going to x2c-QZVPPall with added diffuse functions. Hf to Hg instead have cc-pwCVTZ-PP and cc-pwCVQZ-PP, with core potentials. The valence is correlated, with any shells just under it, and the rest is frozen. It isn't extrapolated to a complete basis.", "thermal_terms": "An ideal gas at 1 bar, of rigid rotors with PBE0-D3(BJ)'s unscaled harmonic vibrations. The entropy of modes under about 100 cm⁻¹ is damped by Grimme's formula. Only one conformer counts, so entropies and free energies of floppy molecules are rough. All the methods share these terms, and the spin–orbit shift.", "charges_and_bond_orders": "Intrinsic charges and spin populations come from the DFT code's own form of intrinsic atomic orbitals, and bond orders are Wiberg–Mayer indices in similar orbitals.", "spin_orbit_coupling": "Only degenerate radicals' first-order lowering is counted, from their PBE0 orbitals, or for a free atom from the DFT code's built-in PBE atom."}, "check_against_measurements": "This kind of step is unchecked, as the check had no such case. On 16 measured enthalpies of reductive elimination (of H2, CH4, SiH4 or a halogen, mostly from groups 13 and 14), ωB97M-V is off by a mean of 11 kJ/mol (3.7%), and passes the marks that were set beforehand.", "check_of_the_search": "Of 139 random reactions that were searched again, with 2.5 times the effort and other random starts, 0 of 263 species and 2 of 32 saddles came out over 4 kJ/mol lower. The largest fall in a barrier was 41 kJ/mol (13%). The reaction enthalpies moved by a mean of 0.1 kJ/mol (0.04%). That leaves out 1 whose repeat hadn't ended.", "products_less_reactants": {"enthalpy_at_298_K_kJ_per_mol": {"ωB97M-V": 61.9, "PBE0-D3(BJ)": 67.9, "r²SCAN-D4": 63.1, "ωB97M(2)": 66.8, "CCSD(T)": 67.2}, "agreement": "The 5 values agree on its sign. They span 6 kJ/mol, or 10% of ωB97M-V's.", "its_parts_kJ_per_mol": {"ωB97M-V electronic energy": 71.4, "spin–orbit shift": 0.0, "PBE0-D3(BJ) zero-point energy": -12.1, "heating to 298 K": 2.5}, "PBE0-D3(BJ)_entropy_at_298_K_J_per_mol_K": 196, "ωB97M-V_Gibbs_energy_at_1_bar_kJ_per_mol": {"298 K": 4, "500 K": -39, "700 K": -81}, "D3(BJ)_dispersion's_part_of_PBE0's_value_kJ_per_mol": 15.2}, "barrier": {"path": "One step, in the reactant's spin, in which a hydrogen moves from the alkyl group's second carbon to the ligand's donor atom, whose bond to that group breaks. No other mechanism was searched, and one may be faster.", "search": "It's the lowest found in 40 tries with the learned potential OrbMol-v2, refined in PBE0-D3(BJ). Only the potential's own saddle, which lies close by, was followed downhill to both sides.", "check_against_measurements": "This kind of step is unchecked, as the check had no such case. A check on 9 measured activation energies (of β-hydride elimination from alkyls of B, Al and Ga, and of the decay of SiH4, Si2H6 and GeH4) missed its marks, as only 5 gave a saddle in PBE0. With ωB97M-V added for such saddles, 9 of the same cases give one, and ωB97M-V is off by a mean of 10 kJ/mol (6.3%), and most on Si2H6, whose saddle lies under its products. Its changes between like molecules are 83% off, and too few are clear for a verdict.", "from_the_separate_reactants_to_the_saddle_without_tunnelling": {"enthalpy_at_298_K_kJ_per_mol": {"ωB97M-V": 271.2, "PBE0-D3(BJ)": 259.1, "r²SCAN-D4": 254.5, "ωB97M(2)": 274.8, "CCSD(T)": 271.6}, "agreement": "The 5 values agree on its sign. They span 20 kJ/mol, or 7% of ωB97M-V's.", "its_parts_kJ_per_mol": {"ωB97M-V electronic energy": 287.8, "spin–orbit shift": 0.0, "PBE0-D3(BJ) zero-point energy": -16.3, "heating to 298 K": -0.3}, "PBE0-D3(BJ)_entropy_at_298_K_J_per_mol_K": 4, "ωB97M-V_Gibbs_energy_at_1_bar_kJ_per_mol": {"298 K": 270, "500 K": 269, "700 K": 268}, "D3(BJ)_dispersion's_part_of_PBE0's_value_kJ_per_mol": -2.2}, "saddle_in_PBE0-D3(BJ)": {"imaginary_wavenumber_cm⁻¹": 1062, "breaking": [{"bond": "C–H", "length_Å": 1.71, "order": 0.29}, {"bond": "N–C", "length_Å": 1.587, "order": 0.82}], "forming": [{"bond": "N–H", "length_Å": 1.134, "order": 0.58}], "moving_hydrogen's_intrinsic_charge_e": 0.29, "centre's_intrinsic_charge_e": 1.29, "atoms_Å": "Zn 0.000 0.000 0.000; C -3.279 1.639 0.472; C -2.072 1.955 -0.413; C -2.185 1.178 -1.718; C -2.043 3.452 -0.717; N -0.824 1.579 0.236; H -3.325 0.569 0.685; H -3.200 2.168 1.425; H -4.217 1.939 -0.003; H -3.095 1.441 -2.259; H -2.224 0.099 -1.526; H -1.331 1.389 -2.366; H -2.963 3.777 -1.208; H -1.936 4.026 0.207; H -1.196 3.690 -1.362; H -0.691 2.070 1.108; C 1.126 -2.633 -2.553; C 1.885 -1.654 -1.674; C 1.962 -0.277 -2.306; C 3.188 -2.110 -1.107; N 1.084 -1.488 -0.314; H 1.657 -2.749 -3.499; H 0.106 -2.306 -2.777; H 1.081 -3.617 -2.080; H 2.543 -0.331 -3.228; H 0.975 0.126 -2.562; H 2.469 0.424 -1.639; H 2.118 -1.622 0.134; H 4.055 -1.535 -1.426; H 3.362 -3.183 -1.191; H 0.620 -2.374 -0.119"}}, "rates": {"method": "Transition-state theory for this one path, with no tunnelling or recrossing. It's capped where the step or its reverse would outrun the collisions of hard spheres 5 Å across. It's the forward rate alone, in the high-pressure limit, so a small molecule at a reactor's pressure can be far slower, and a surface far faster. The rates aren't checked against measurements, and an error of 10 kJ/mol changes one 8-fold at 300 °C. The methods share their entropies, whose error can be tenfold too, and isn't in the spread.", "200 °C": {"log10_of_the_rate_per_s": {"ωB97M-V": -16.7, "PBE0-D3(BJ)": -15.4, "r²SCAN-D4": -14.9, "ωB97M(2)": -17.1, "CCSD(T)": -16.8}, "spread_across_methods_in_powers_of_ten": 2.2, "in_ωB97M-V": {"set_by": "the saddle", "ΔH_kJ_per_mol": 271, "log10_of_the_prefactor_of_exp(−ΔH/RT)_per_s": 13.2}}, "300 °C": {"log10_of_the_rate_per_s": {"ωB97M-V": -11.4, "PBE0-D3(BJ)": -10.3, "r²SCAN-D4": -9.9, "ωB97M(2)": -11.7, "CCSD(T)": -11.5}, "spread_across_methods_in_powers_of_ten": 1.8, "in_ωB97M-V": {"set_by": "the saddle", "ΔH_kJ_per_mol": 271, "log10_of_the_prefactor_of_exp(−ΔH/RT)_per_s": 13.3}}, "400 °C": {"log10_of_the_rate_per_s": {"ωB97M-V": -7.7, "PBE0-D3(BJ)": -6.7, "r²SCAN-D4": -6.4, "ωB97M(2)": -8.0, "CCSD(T)": -7.7}, "spread_across_methods_in_powers_of_ten": 1.6, "in_ωB97M-V": {"set_by": "the saddle", "ΔH_kJ_per_mol": 271, "log10_of_the_prefactor_of_exp(−ΔH/RT)_per_s": 13.3}}}, "species": [{"species": "Zn(NHtBu)2", "name": "bis(tert-butylamido)zinc", "formula": "C8H20N2Zn", "spin": "singlet", "starts_relaxed": {"by the learned potential": 32, "by DFT, until clearly higher": 2}, "in_PBE0-D3(BJ)": {"bonds_to_the_centre": [{"ligand": "NHtBu", "count": 2, "distances_Å": {"Zn–N": 1.796}, "bond_order": 0.56, "relaxed_force_constant_N_per_m": 326, "ligand's_intrinsic_charge_e": -0.67}], "angles_degrees": {"N–Zn–N": [176]}, "centre's_charge_e": {"intrinsic": 1.33, "Bader": 1.06}, "dipole_moment_D": 0.46, "highest_filled_level_eV": -6.06, "orbital_gap_eV": 5.6, "zero_point_energy_kJ_per_mol": 722.0, "entropy_at_298_K_J_per_mol_K": 515, "strongest_harmonic_infrared_bands_[cm⁻¹,km/mol]": [[1016, 68], [1258, 211], [3028, 127], [3114, 183], [3129, 134]], "atoms_Å": "Zn 0.000 0.000 0.000; C -1.841 2.118 -1.241; C -1.894 2.166 0.280; C -1.149 3.409 0.773; C -3.351 2.241 0.732; N -1.299 0.946 0.802; H -0.804 2.073 -1.594; H -2.371 1.239 -1.614; H -2.296 3.007 -1.680; H -1.605 4.330 0.400; H -0.108 3.381 0.444; H -1.155 3.448 1.865; H -3.839 3.145 0.361; H -3.902 1.371 0.372; H -3.411 2.253 1.823; H -1.390 0.885 1.805; C 1.272 -3.405 -0.633; C 0.997 -2.220 -1.563; C -0.456 -2.264 -2.016; C 1.910 -2.315 -2.785; N 1.234 -0.951 -0.894; H 1.115 -4.362 -1.138; H 0.615 -3.361 0.238; H 2.305 -3.376 -0.277; H -0.677 -3.192 -2.546; H -1.135 -2.209 -1.158; H -0.674 -1.426 -2.683; H 1.713 -1.488 -3.468; H 1.764 -3.257 -3.320; H 2.959 -2.262 -2.481; H 2.205 -0.834 -0.648"}}, {"species": "Zn(NH2)(NHtBu)", "name": "amido(tert-butylamido)zinc", "formula": "C4H12N2Zn", "spin": "singlet", "starts_relaxed": {"by the learned potential": 32, "by DFT, until clearly higher": 2}, "in_PBE0-D3(BJ)": {"bonds_to_the_centre": [{"ligand": "NH2", "count": 1, "distances_Å": {"Zn–N": 1.799}, "bond_order": 0.58, "relaxed_force_constant_N_per_m": 306, "ligand's_intrinsic_charge_e": -0.66}, {"ligand": "NHtBu", "count": 1, "distances_Å": {"Zn–N": 1.793}, "bond_order": 0.56, "relaxed_force_constant_N_per_m": 331, "ligand's_intrinsic_charge_e": -0.67}], "angles_degrees": {"N–Zn–N": [176]}, "centre's_charge_e": {"intrinsic": 1.34, "Bader": 1.06}, "dipole_moment_D": 0.92, "highest_filled_level_eV": -6.14, "orbital_gap_eV": 5.57, "zero_point_energy_kJ_per_mol": 426.6, "entropy_at_298_K_J_per_mol_K": 421, "strongest_harmonic_infrared_bands_[cm⁻¹,km/mol]": [[409, 123], [1261, 109], [3029, 62], [3115, 86], [3129, 67]], "atoms_Å": "Zn 0.000 0.000 0.000; N 0.186 -1.575 0.851; H -0.427 -2.330 0.582; H 1.118 -1.947 0.955; C -1.623 3.622 -0.898; C -0.586 2.840 -0.092; C 0.677 3.691 0.066; C -1.153 2.520 1.284; N -0.293 1.590 -0.775; H -1.243 3.840 -1.899; H -1.867 4.573 -0.419; H -2.538 3.037 -1.004; H 0.464 4.642 0.561; H 1.112 3.911 -0.912; H 1.424 3.153 0.653; H -1.407 3.432 1.826; H -0.423 1.972 1.889; H -2.057 1.913 1.195; H 0.046 1.744 -1.713"}}, {"species": "Me2C=CH2", "name": "isobutene", "formula": "C4H8", "smiles": "C=C(C)C", "spin": "singlet"}], "run_times": ["search over shapes, conformers and spins, with the learned potential OrbMol-v2, 3 runs (12 to 31 atoms): 18 to 154 s each on 4 vCPUs (AMD EPYC, Intel Xeon).", "PBE0-D3(BJ) relaxations and vibrations, in the DFT code (31 atoms): 418 s on 16 vCPUs (AMD EPYC).", "single points in four functionals, with PBE0's charges and bond orders, in the DFT code, 2 runs (31 atoms): 161 to 181 s each on 16 vCPUs (AMD EPYC).", "PBE0-D3(BJ) relaxations and vibrations, in the DFT code (19 atoms): 337 s on 8 vCPUs (AMD EPYC).", "single points in four functionals, with PBE0's charges and bond orders, in the DFT code (19 atoms): 165 s on 8 vCPUs (AMD EPYC).", "PBE0-D3(BJ) relaxations and vibrations, in the DFT code (12 atoms): 16 s on 4 vCPUs (AMD EPYC).", "single points in four functionals, with PBE0's charges and bond orders, in the DFT code (12 atoms): 53 s on 4 vCPUs (AMD EPYC).", "CCSD(T) in a triple-zeta basis, and MP2 in a quadruple-zeta one, in the DFT code, 2 runs (31 atoms): 47 to 70 s each on one H200.", "CCSD(T) in a triple-zeta basis, and MP2 in a quadruple-zeta one, in the DFT code (19 atoms): 521 s on 16 vCPUs (AMD EPYC).", "CCSD(T) in a triple-zeta basis, and MP2 in a quadruple-zeta one, in the DFT code (12 atoms): 16 s on 8 vCPUs (AMD EPYC).", "search for the saddle point, with the learned potential OrbMol-v2 (31 atoms): 1,051 s on 4 vCPUs (AMD EPYC).", "PBE0-D3(BJ) saddle search and vibrations, in the DFT code (31 atoms): 194 s on 16 vCPUs (AMD EPYC)."]}